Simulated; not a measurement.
{"formula": "MgNiSi2", "space_group": "P2_1/m", "property": "electric field gradients and quadrupole couplings", "method": {"name": "r²SCAN", "program": "our DFT code", "known_error": "In our tests on 74 crystals, 83 quadrupole couplings of various elements lay typically 10% from the measured ones, and within 25% four times in five, though small ones can be far off."}, "notes": ["The gradients are for atoms at rest. Vzz is the tensor's principal value of largest size. A coupling is the size of eQVzz/h, for the isotope's tabulated quadrupole moment Q (Stone, IAEA, INDC(NDS)-0833, 2021). A site's number counts its element's sites in the structure's order.", "The gradient at Ni is less sure than the known error says. In our repeats of gradients over 0.3 × 10²¹ V/m² that passed our other checks, our DFT code's and VASP's sizes differed by over a quarter at 17 of 48 sites of Ni and 12 of 44 of Ir, against 4% of all others."], "caution": "Some of these results are doubtful; see the notes after them.", "structure": {"cell": {"a": 3.695, "b": 3.645, "c": 8.851, "beta": 98.38}, "sites": [["Mg", "2e", 0.1423, 0.25, 0.2223], ["Ni", "2e", 0.3086, 0.25, 0.6645], ["Si", "2e", 0.4212, 0.25, 0.9217], ["Si", "2e", 0.7498, 0.25, 0.4999]], "relaxed_in": "r²SCAN", "starting_structure": "a calculated one from the Alexandria database"}, "values": {"sites": {"Mg": {"Vzz_1e21_V_per_m2": 1.13, "asymmetry": 0.07, "Vzz_axis": "at 77° to its shortest bond (to Ni)", "isotope": "25Mg", "quadrupole_coupling_size_MHz": 5.42, "highest_NQR_line_MHz": 1.62}, "Ni": {"Vzz_1e21_V_per_m2": -3.91, "asymmetry": 0.26, "isotope": "61Ni", "quadrupole_coupling_size_MHz": 15.3, "highest_NQR_line_MHz": 7.75}, "Si1": {"Vzz_1e21_V_per_m2": 4.62, "asymmetry": 0.83}, "Si2": {"Vzz_1e21_V_per_m2": -2.78, "asymmetry": 0.05}}}, "ground_state": {"method": "r²SCAN", "program": "our DFT code", "energy_above_hull_meV_per_atom": 35, "magnetic_order": "none"}, "notes_on_the_results": {"notes": ["At Ni, Si1 and Si2, a coarser mesh of k-points may change the gradient by up to a quarter, or by 0.04 × 10²¹ V/m² where it is small.", "Where the asymmetry is near 1, Vzz's sign and axis say little."]}, "run_times": {"this_property": ["Our DFT code, r²SCAN single point with electric field gradients, 2 runs (8 atoms): 13 s (1,680 k-points) and 25 s (3,332 k-points) on 16 vCPUs (AMD EPYC)."]}}